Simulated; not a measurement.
{"formula": "CeOs4B4", "space_group": "P4_2/n", "property": "surface energy and work function", "of": {"face": "(1 0 0)", "termination": "B, with B at 0.42 Å and Os at 0.56 Å beneath it as cut"}, "method": {"name": "r²SCAN on a slab", "program": "dft", "known_error": "In our r²SCAN tests on four faces of Fe and Ni, work functions were 0.25 to 1.0 eV too low, and Fe's mean surface energy matched measurement; other magnets' are untested."}, "notes": ["The slab was started in the crystal's magnetic order, and no other was tried at the face.", "Its f electrons can settle in other orbitals than the crystal's, which isn't checked directly. In our tests that moved a metal's surface energy by about 0.1 J/m², and made an oxide's far too high.", "The surface stress is rough: in our test on one face of a metal, it went from 0.8 to 1.9 N/m with the mesh and the thickness.", "The moments are sizes, for each element's outermost atoms, however deep those lie. Each is within a sphere whose radius is about 0.4 of its atom's shortest bond, so a change in that bond at the face changes the value by that alone.", "The cut breaks 13.2 Ce–B (2.91 to 3.06 Å), 13.2 Ce–Os (3.18 to 3.21 Å), 13.2 Os–B (2.15 Å), 6.6 B–B (1.78 Å) and 6.6 Os–Os (2.89 Å) bonds per nm², besides 6.6 Ce–B (3.46 Å) contacts, for the two new faces together.", "The slab is bare and stoichiometric. A learned potential (PET-OMat) chose its cut and starting positions, from which r²SCAN relaxed it. A reconstruction may have been missed, and no other thickness was tried.", "The values leave out spin–orbit coupling.", "The remaining notes are on the crystal's structure and ground state.", "r²SCAN leaves the 4f electron of trivalent Ce at the Fermi level, which can make an insulator a metal. A partly filled 4f shell has several states in r²SCAN, and a calculation can end in one that is up to 0.1 eV per atom above the lowest.", "In our tests on intermetallic compounds and pnictides of trivalent Ce, HSE06 closed so narrow a gap in about half, and widened it in most others. So the gap in r²SCAN can be too wide as well as too narrow, and the crystal may be a metal.", "r²SCAN can choose the wrong magnetic order, or give one to a crystal that really has none."], "caution": "Some of these results are doubtful; see the notes after them.", "values": {"surface_energy_J_per_m2": 2.66, "work_function_eV": 5.17, "tensile_surface_stress_averaged_over_directions_N_per_m": 0.5, "outer_atoms_move_out_from_slab_middle_A": {"B": -0.3}, "moment_within_spheres_of_topmost_atoms_μB": {"Ce": 0.83}, "their_moment_within_spheres_in_the_crystal_μB": {"Ce": 0.48}}, "structure": {"origin_choice": 2, "cell": {"a": 7.551, "c": 3.998}, "sites": [["Ce", "2a", 0.25, 0.25, 0.25], ["Os", "8g", 0.1056, 0.6418, 0.1397], ["B", "8g", 0.0313, 0.9131, 0.1392]], "relaxed_in": "r²SCAN", "starting_structure": "a calculated one from the Materials Project", "slab": {"atoms": 72, "thickness_A": 15.1, "surface_cell": {"a": 8.0, "b": 8.54, "gamma": 117.9}}}, "ground_state": {"method": "r²SCAN", "program": "dft", "energy_above_hull_meV_per_atom": 0, "magnetic_order": "antiferromagnetic"}, "notes_on_the_results": {"notes": ["Those differ slightly, which adds to the error of any difference between the runs, and can by itself fail a check.", "Another cut of this face gives 2.52 J/m².", "The remaining notes are on the crystal's structure and ground state.", "DFT often gives a metal weak moments that the real one lacks, so this one's may not be real."]}, "run_times": {"this_property": ["The learned potential PET-OMat, first guess at the structure, which DFT may not use (36 atoms): 11 s on 4 vCPUs (Intel Xeon).", "The learned potential PET-OMat, screening and relaxations of candidate slabs, 5 runs: from 14 s (at most 96 atoms) to 2.5 min (at most 143 atoms, 2 faces) on 16 vCPUs (AMD EPYC), summing to 7.8 min.", "r²SCAN relaxation in a fixed cell, with its SCF unconverged (72 atoms, 20 k-points, spin-polarised, cell with vacuum, 3 steps): 1.7 h on 16 vCPUs (AMD EPYC).", "r²SCAN relaxation in a fixed cell (72 atoms, 20 k-points, spin-polarised, cell with vacuum, 6 steps): 3.5 h on 32 vCPUs (Intel Xeon).", "r²SCAN relaxation in a fixed cell (72 atoms, 20 k-points, spin-polarised, cell with vacuum, 7 steps): 3.4 min on one H100 GPU.", "r²SCAN single point, with its SCF unconverged (72 atoms, 42 k-points, spin-polarised, cell with vacuum): 2.5 h on 16 vCPUs (AMD EPYC).", "r²SCAN single point, with its SCF unconverged (72 atoms, 42 k-points, spin-polarised, cell with vacuum): 32 min on 32 vCPUs (AMD EPYC).", "r²SCAN single point, 2 runs (spin-polarised): 5.2 min (36 atoms, 546 k-points) and 2.1 h (72 atoms, 42 k-points, cell with vacuum) on 32 vCPUs.", "r²SCAN single point (72 atoms, 42 k-points, spin-polarised, cell with vacuum): 46 min on one H100 GPU.", "r²SCAN relaxation in a fixed cell, 3 runs (spin-polarised, cell with vacuum): from 3.9 min (72 atoms, 25 k-points, 7 steps) to 22 min (72 atoms, 25 k-points, 8 steps) on 16 vCPUs (AMD EPYC), summing to 32 min.", "r²SCAN single point, 4 runs (spin-polarised): from 2.6 min (36 atoms, 441 k-points) to 10 min (72 atoms, 49 k-points, cell with vacuum) on 16 vCPUs (AMD EPYC), summing to 22 min.", "r²SCAN single point (36 atoms, 612 k-points, spin-polarised): 6.1 min on 32 vCPUs (AMD EPYC).", "Together these used 288 vCPU-hours and 49 min of an H100.", "These runs were for 5 cuts of its faces together."]}}